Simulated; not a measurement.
{"formula": "P2O5", "space_group": "Pnma", "property": "point defect", "of": {"defect": "interstitial O"}, "method": {"name": "HSE06 supercell at one k-point, with the atoms held where r²SCAN+rVV10 left them after a search in PBEsol, and corrected for its size", "program": "VASP 6.6.1, with our DFT code for the band gap and the permittivities, and pydefect 0.10.1 for the correction"}, "notes": ["Charges from +2 to −2 were calculated, in a supercell of 112 atoms whose images lie 11.5 Å apart. There, at one mean-value k-point, away from Γ, VASP relaxed 19 defect structures with PBEsol, and then, with r²SCAN+rVV10, the best at each charge that the defect held. A relaxation stops, often at its first step in the second functional, once it is predicted to gain under 4 meV more in the first or 8 meV in the second, and that gain is counted. One that runs out of steps may have up to 50 meV left. The size correction (after Kumagai and Oba) uses a static permittivity of 4.0 to 7.3 by axis.", "Each charge's spin was chosen at a k-point that splits degenerate levels, and in PBEsol unless another came close there, so a higher one may be the true one. Only its likeliest places were calculated, so a lower one may have been missed. Only the nearest neighbours are listed, so longer bonds may be left out.", "The remaining notes are on the crystal's structure and ground state.", "The gap in r²SCAN+rVV10 is typically 20 to 30% too narrow, by our tests."], "caution": "Some of these results are doubtful; see the notes after them.", "values": {"host_band_gap_eV": 7.43, "stable_charges": [1, 0, -1, -2], "transition_levels": [{"charges": "+1/0", "above_valence_band_eV": 1.42, "below_conduction_band_eV": 6.01}, {"charges": "0/-1", "above_valence_band_eV": 3.33, "below_conduction_band_eV": 4.11}, {"charges": "-1/-2", "above_valence_band_eV": 3.46, "below_conduction_band_eV": 3.98}]}, "structure": {"cell": {"a": 9.1, "b": 4.899, "c": 7.108}, "sites": [["P", "4c", 0.0943, 0.25, 0.1581], ["P", "4c", 0.2619, 0.25, 0.7972], ["O", "4c", 0.1425, 0.25, 0.6635], ["O", "4c", 0.2257, 0.25, 0.0146], ["O", "4c", 0.4443, 0.25, 0.4133], ["O", "8d", 0.1299, 0.0017, 0.2905]], "relaxed_in": "r²SCAN+rVV10", "starting_structure": "a measured one from the Crystallography Open Database"}, "ground_state": {"method": "r²SCAN+rVV10", "program": "our DFT code", "energy_above_hull_meV_per_atom": 0, "magnetic_order": "none"}, "notes_on_the_results": {"notes": ["VASP then ran HSE06 on five of the defect's structures and on the perfect cell, with the atoms held. Those are the states that were stable in r²SCAN or might become so, and the hybrid hasn't tested any other charge. The valence-band top is the perfect cell's highest level, moved by r²SCAN's step from its k-point to the true top, and the gap of 7.4 eV is HSE06's by our DFT code.", "As the Fermi level rises through the gap, the defect's charge goes from +1 to 0, then −1, then −2. (+1/0) lies 1.42 eV above the valence-band top and 6.01 eV below the conduction-band bottom. (0/−1) lies 3.33 eV above the valence-band top and 4.11 eV below the conduction-band bottom. (−1/−2) lies 3.46 eV above the valence-band top and 3.98 eV below the conduction-band bottom.", "Counting from the valence-band top, the study from r²SCAN+rVV10's energies, in the same gap, has (+1/0) at 1.51 eV; (0/−1) at 3.15 eV; (−1/−2) at 3.43 eV.", "At a charge of −2, it has 1 P at 1.45 Å, and one P atom has moved 0.9 Å towards it. At a charge of −1, with one unpaired electron and 96% of the atoms' spin on two O, it has 1 P at 1.57 Å, and one O atom has moved 0.7 Å away from it. At a charge of 0, it has 1 O at 1.56 Å and 1 P at 1.66 Å. At a charge of +1, with one unpaired electron and 73% of the atoms' spin on one O, it has 1 O at 1.41 Å.", "At a charge of +1, HSE06 leaves a force of 1.4 eV/Å, net of any in the perfect cell, on an atom, so that state might gain up to some tenths of an eV by relaxing.", "The charge −1 is stable by only 0.06 eV, which is within this method's error, so it may not be stable at all. HSE06 often makes so wide a gap too narrow, by a few tenths of an eV or, in the widest, by over 2 eV, so levels may lie further from one edge or both than is given, and one just inside the true gap may be missed."], "on_the_method": {"known_error": "This sort of defect wasn't checked systematically, but donors' levels deeper than 0.1 eV were 0.3 eV from measured ones on average, and anion vacancies' 0.5 eV."}}, "run_times": {"this_property": ["Our DFT code, r²SCAN single point, 2 runs (28 atoms): 11 s (36 k-points) and 23 s (120 k-points) on 4 vCPUs (Intel Xeon 6975P-C).", "Our DFT code, r²SCAN single point with band energies, 3 runs (28 atoms): from 11 s (72 k-points, bands at 4 k-points) to 34 s (36 k-points, bands at 65 k-points) on 4 vCPUs, summing to 62 s.", "Our DFT code, HSE06 single point with band energies (28 atoms, 16 k-points, bands at 2 k-points): 65 s on 16 vCPUs (AMD EPYC).", "Our DFT code, r²SCAN DFPT Γ-point phonons, permittivity and Born charges with their ground state (28 atoms, 36 k-points, further k-points of its own for the field's response): 40 s on 16 vCPUs (AMD EPYC).", "pydefect, finite-size charge corrections, 21 runs: 2 to 4 s each on 4 vCPUs (AMD EPYC), summing to 60 s.", "Its runs, timed or not, include those on the perfect crystal, and the semilocal search for the defect's structures."]}}